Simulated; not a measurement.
{"material": "amorphous SiO₂/largely crystalline HfO₂ with an oxide layer of 75% Sr and 25% Tc", "family": "dipole layers between amorphous silica and largely crystalline hafnia", "design": {"dopant": "Tc", "codopant": "Sr", "share": 75}, "added_cations_1e14_per_cm2": {"Sr": 5.44, "Tc": 1.81}, "method": "Learned potentials made this structure. NEP89 quenched the two films, and PET-MAD relaxed them, and then, with every mass set to 25 u, melted the middle of the stack at 5000 K, held it at 3200 K for 4.5 ps, cooled it to 1400 K in 9 ps and then to 100 K, and relaxed it. r²SCAN at 500 eV (PAW, Γ point, dipole correction) then relaxed it for up to 12 steps, towards 0.12 eV/Å. Atoms tagged 0 stayed where the potentials put them, and those tagged 2 moved as one body. The undoped stacks' and crystalline oxides' values were calculated beforehand in the DFT code, with the same PAW files. A threshold shift is the vacuum step of a blank, which is the same stack with a layer of HfO₂, less this stack's. In trials with Tc alone, no chain of bonds joined the silica to the hafnia in 8 of 11 cells. The shift of such a cell is that of two separate faces with the oxide between them, and not of a bonded gate stack.", "check_against_measurements": "This method missed its check: for six elements, differences between mean shifts were 0.32 V off, where 0.25 was allowed and predicting no change gives 0.44. That supports a large change's direction, and not its size. The other quantities are unchecked. Measured with Sr alone, in other stacks: the most negative of five caps of unknown dose (Kirsch et al., Applied Physics Letters, 2008), whose shifts were 0.25 to 0.6 V in size (Sivasubramani et al., VLSI Symposium 2007). No measured shift was compared for Tc.", "limits": "There is no silicon channel, gate metal or fixed charge, and the layer was put at the interface by hand. The potentials have no explicit long-range electrostatics. PET-MAD's energies favour large dipoles more than r²SCAN's do, so it probably exaggerates differences between layers. The slab's free faces can set its gap. The melt's height is fixed by an assumed volume for each oxide, which the added thickness mostly repeats.", "note": "This is one small glass. Its step scatters from glass to glass by 0.6 to 1.2 V, depending on the layer, so only the mean of many is a prediction. A state's shares are as the DFT code divides it among the atoms, and another division would give other shares.", "zero_of_the_shifts": "The blank only adds HfO₂ to HfO₂, which should shift nothing, yet its vacuum step lies 0.26 ± 0.05 V from that of the stack with no layer, for an unknown cause. So the zero of these shifts is unsure by about that much, and those from the blank were mostly more negative than the measured ones.", "threshold_shift_of_all_cells_V": {"mean": -0.883, "standard_error": 0.09, "cells": 110, "mean_from_the_stack_with_no_layer": -0.602}, "left_out_of_the_mean_because": "the gap was under 0.2 eV", "r2SCAN": {"vacuum_step_hafnia_less_silica_eV": 1.453, "slab_gap_eV": 0.044, "highest_filled_state_shares": {"O": 0.95, "Si": 0.0, "Hf": 0.05, "Sr": 0.0, "Tc": 0.0}, "lowest_empty_state_shares": {"O": 0.49, "Si": 0.01, "Hf": 0.0, "Sr": 0.01, "Tc": 0.49}, "threshold_shift_V": -3.349, "largest_force_left_eV_per_angstrom": 0.148, "dopants": {"Sr": {"effective_coordination_number": 5.68, "oxygen_bond_angstrom": 2.532, "share_of_its_oxygens_on_Si": 0.48, "share_of_its_oxygens_on_Hf": 0.52}, "Tc": {"effective_coordination_number": 4.12, "oxygen_bond_angstrom": 1.751, "share_of_its_oxygens_on_Si": 0.11, "share_of_its_oxygens_on_Hf": 0.22}}, "Si_O_Si_bridges": 43, "oxygens_on_one_Si": 10, "O_O_bonds": 0}, "structure_from_the_learned_potentials": {"cell_angstrom": [10.5, 10.5, 30.0], "elements": "O O O O Si Si O Si Si Si Si O O Si O O O O Si O O O Si O O O Si Si O Si Si Si Si O O O O Si O O O Si O Si O O O O Si O O O O O O Si Si O Si O O O O O Si O O O O Si O O Hf O O O O O O O O O O O O O O Hf O Hf O Hf O O Hf O O O O O Hf Hf O Hf O O O O O Hf O Hf Hf Hf O Hf O Hf O Hf O O O O O O Hf Hf Hf O Hf O O O Hf Hf Hf O O O O Hf Hf O O Sr O O Sr O O O O O Sr O Sr Tc Sr O Sr Tc O O O", "tags": "111001101011111101001001001001000101011101111011100000110100111010100101112111121122211222112212121121212222222112221212121211122212112121121112111111111111111111111", "positions_angstrom": [[0.12, 1.28, 11.012], [0.49, 4.991, 13.442], [10.075, 2.707, 12.934], [1.158, 9.436, 7.346], [10.282, 9.322, 8.152], [7.409, 4.263, 11.542], [3.058, 9.292, 14.192], [3.871, 9.848, 6.66], [0.866, 2.41, 11.972], [7.702, 5.45, 6.611], [3.833, 0.175, 9.533], [5.04, 7.222, 11.138], [1.421, 3.53, 10.851], [9.605, 4.129, 13.645], [1.293, 7.481, 13.341], [8.86, 8.248, 13.064], [6.388, 6.367, 6.412], [0.954, 9.811, 12.285], [8.786, 3.986, 9.004], [4.925, 8.612, 6.49], [10.204, 4.708, 9.273], [4.45, 1.598, 8.981], [5.206, 7.167, 7.173], [6.834, 5.566, 10.744], [5.641, 7.363, 8.738], [8.546, 9.056, 5.572], [3.903, 5.633, 14.405], [4.771, 2.083, 7.468], [7.656, 3.997, 5.877], [1.14, 4.852, 9.949], [1.164, 9.407, 5.734], [3.706, 4.853, 8.068], [9.131, 0.048, 5.975], [4.708, 5.002, 9.401], [3.899, 6.18, 7.132], [8.143, 3.419, 10.35], [9.299, 10.493, 7.604], [10.325, 0.262, 16.594], [4.897, 9.925, 10.499], [3.098, 5.412, 15.769], [9.624, 7.906, 7.691], [0.955, 10.428, 10.759], [2.956, 5.493, 13.019], [4.653, 8.722, 14.419], [7.621, 9.286, 14.908], [0.422, 7.996, 5.326], [2.43, 0.413, 10.289], [6.292, 3.316, 12.211], [5.619, 6.284, 9.969], [3.931, 3.467, 7.236], [6.352, 2.299, 7.336], [4.395, 0.877, 6.425], [0.125, 0.099, 5.268], [2.744, 9.601, 5.475], [9.282, 3.985, 15.171], [2.064, 8.841, 12.977], [9.46, 7.758, 6.056], [1.246, 6.05, 11.056], [7.792, 2.586, 6.682], [8.871, 6.288, 5.835], [9.027, 9.878, 16.95], [0.448, 10.469, 15.156], [8.506, 4.732, 12.614], [8.246, 1.367, 5.693], [4.652, 8.717, 11.574], [8.867, 2.793, 7.893], [2.176, 2.06, 12.758], [2.251, 5.004, 8.767], [7.91, 5.144, 8.217], [1.443, 6.024, 12.684], [3.472, 9.816, 8.248], [0.152, 9.475, 9.726], [2.003, 4.443, 19.796], [4.748, 1.659, 13.879], [1.338, 9.594, 24.729], [8.417, 6.093, 20.979], [4.96, 4.476, 13.96], [1.818, 2.89, 18.29], [2.815, 5.747, 21.107], [6.58, 6.096, 24.732], [3.048, 9.447, 21.109], [6.698, 4.265, 19.492], [1.652, 7.844, 22.912], [9.396, 9.599, 24.679], [9.392, 6.103, 24.686], [0.251, 8.222, 19.688], [5.378, 6.634, 17.551], [5.433, 0.846, 24.3], [4.183, 4.354, 22.719], [8.025, 6.1, 23.21], [5.549, 9.97, 20.568], [3.351, 6.525, 17.682], [4.182, 0.846, 22.714], [6.908, 4.348, 22.916], [6.9, 6.18, 18.715], [6.907, 0.848, 22.916], [3.502, 7.741, 19.33], [4.138, 6.106, 24.677], [1.529, 5.633, 18.192], [7.464, 2.027, 14.209], [5.436, 4.348, 24.304], [3.782, 0.884, 20.446], [6.906, 7.848, 22.918], [4.926, 4.218, 20.55], [1.656, 0.846, 22.912], [9.435, 0.848, 22.726], [9.394, 2.598, 24.681], [6.581, 9.598, 24.732], [1.653, 4.35, 22.906], [2.77, 9.596, 23.196], [4.139, 9.599, 24.669], [7.136, 0.89, 20.103], [2.012, 9.243, 19.203], [0.19, 0.846, 24.307], [9.434, 4.35, 22.727], [5.432, 7.847, 24.304], [5.688, 6.385, 20.444], [0.191, 4.347, 24.308], [8.739, 5.113, 18.386], [0.188, 7.845, 24.31], [8.193, 9.76, 21.052], [1.337, 6.093, 24.73], [3.917, 4.703, 18.936], [1.337, 2.6, 24.723], [5.168, 9.367, 15.785], [5.425, 2.115, 20.223], [7.121, 9.255, 16.958], [2.773, 6.098, 23.198], [8.023, 9.598, 23.208], [4.14, 2.599, 24.668], [8.737, 4.113, 20.302], [6.581, 2.598, 24.728], [7.793, 7.388, 16.516], [0.179, 3.592, 20.2], [8.025, 2.598, 23.206], [9.042, 8.03, 20.592], [2.772, 2.599, 23.194], [7.804, 8.001, 18.968], [7.816, 2.593, 21.213], [9.435, 7.845, 22.726], [1.513, 0.62, 20.166], [0.394, 1.763, 19.031], [4.75, 8.158, 20.777], [4.182, 7.846, 22.716], [5.351, 9.117, 12.98], [8.011, 2.953, 17.115], [4.526, 7.115, 14.414], [10.179, 1.871, 16.865], [2.947, 0.024, 16.354], [3.05, 8.576, 11.724], [5.808, 3.094, 15.942], [3.549, 0.054, 18.657], [8.83, 1.95, 19.165], [0.869, 10.445, 17.828], [10.167, 7.232, 17.462], [7.147, 6.402, 14.078], [9.212, 0.186, 13.505], [8.29, 7.533, 14.556], [1.049, 3.984, 16.315], [6.805, 0.32, 18.189], [3.864, 3.376, 11.758], [5.925, 2.816, 14.253], [2.235, 8.194, 17.274], [3.093, 2.866, 20.929], [9.781, 6.81, 15.068]]}, "structure_after_r2SCAN": {"cell_angstrom": [10.5, 10.5, 30.0], "elements": "O O O O Si Si O Si Si Si Si O O Si O O O O Si O O O Si O O O Si Si O Si Si Si Si O O O O Si O O O Si O Si O O O O Si O O O O O O Si Si O Si O O O O O Si O O O O Si O O Hf O O O O O O O O O O O O O O Hf O Hf O Hf O O Hf O O O O O Hf Hf O Hf O O O O O Hf O Hf Hf Hf O Hf O Hf O Hf O O O O O O Hf Hf Hf O Hf O O O Hf Hf Hf O O O O Hf Hf O O Sr O O Sr O O O O O Sr O Sr Tc Sr O Sr Tc O O O", "tags": "111001101011111101001001001001000101011101111011100000110100111010100101112111121122211222112212121121212222222112221212121211122212112121121112111111111111111111111", "positions_angstrom": [[0.054, 1.366, 10.97], [0.399, 5.036, 13.332], [9.892, 2.826, 12.867], [1.158, 9.436, 7.346], [10.282, 9.322, 8.152], [7.308, 4.366, 11.512], [2.894, 9.359, 14.136], [3.871, 9.848, 6.66], [0.723, 2.507, 11.978], [7.702, 5.45, 6.611], [3.794, 0.186, 9.539], [4.882, 7.212, 11.104], [1.34, 3.569, 10.83], [9.479, 4.268, 13.617], [1.222, 7.493, 13.264], [8.543, 8.674, 12.832], [6.388, 6.367, 6.412], [0.852, 9.89, 12.257], [8.786, 3.986, 9.004], [4.925, 8.612, 6.49], [10.204, 4.722, 9.19], [4.45, 1.598, 8.981], [5.206, 7.167, 7.173], [6.858, 5.692, 10.671], [5.641, 7.363, 8.738], [8.546, 9.056, 5.572], [3.721, 5.652, 14.383], [4.771, 2.083, 7.468], [7.656, 3.997, 5.877], [1.109, 4.886, 9.918], [1.164, 9.407, 5.734], [3.706, 4.853, 8.068], [9.131, 0.048, 5.975], [4.714, 4.998, 9.379], [3.899, 6.18, 7.132], [8.121, 3.492, 10.363], [9.299, 10.493, 7.604], [10.03, 0.185, 16.5], [4.836, 9.915, 10.497], [2.833, 5.364, 15.664], [9.624, 7.906, 7.691], [0.897, 10.512, 10.755], [2.896, 5.453, 12.933], [4.45, 8.748, 14.404], [7.434, 9.592, 14.838], [0.422, 7.996, 5.326], [2.388, 0.5, 10.267], [6.101, 3.495, 12.081], [5.571, 6.312, 9.975], [3.931, 3.467, 7.236], [6.352, 2.299, 7.336], [4.395, 0.877, 6.425], [0.125, 0.099, 5.268], [2.744, 9.601, 5.475], [9.197, 4.136, 15.15], [1.929, 8.887, 12.926], [9.46, 7.758, 6.056], [1.202, 6.106, 10.98], [7.792, 2.586, 6.682], [8.871, 6.288, 5.835], [8.873, 9.659, 16.966], [0.178, 10.459, 15.057], [8.364, 4.852, 12.613], [8.246, 1.367, 5.693], [4.526, 8.71, 11.568], [8.867, 2.793, 7.893], [2.002, 2.173, 12.818], [2.251, 5.004, 8.767], [7.91, 5.144, 8.217], [1.394, 6.043, 12.612], [3.472, 9.816, 8.248], [0.145, 9.525, 9.71], [1.544, 4.479, 19.69], [4.676, 1.669, 13.421], [0.782, 9.644, 24.575], [7.905, 6.157, 20.776], [4.907, 4.532, 14.107], [1.42, 2.835, 18.191], [2.133, 5.879, 20.957], [6.025, 6.146, 24.577], [2.575, 9.454, 20.956], [6.246, 4.238, 19.385], [1.097, 7.894, 22.758], [8.84, 9.649, 24.525], [8.836, 6.154, 24.532], [-0.216, 8.23, 19.474], [5.015, 6.52, 17.41], [4.877, 0.897, 24.146], [3.627, 4.404, 22.565], [7.469, 6.15, 23.055], [5.098, 10.009, 20.451], [2.973, 6.516, 17.606], [3.627, 0.897, 22.56], [6.353, 4.399, 22.762], [6.428, 6.164, 18.721], [6.352, 0.898, 22.761], [3.121, 7.755, 19.195], [3.583, 6.156, 24.523], [1.146, 5.583, 17.98], [7.285, 2.373, 14.214], [4.881, 4.398, 24.149], [3.274, 0.911, 20.333], [6.351, 7.898, 22.764], [4.502, 4.154, 20.472], [1.1, 0.897, 22.758], [8.879, 0.898, 22.571], [8.839, 2.648, 24.526], [6.026, 9.648, 24.577], [1.098, 4.4, 22.752], [2.215, 9.646, 23.041], [3.584, 9.649, 24.514], [6.67, 0.925, 19.982], [1.583, 9.216, 19.068], [-0.366, 0.896, 24.152], [8.878, 4.4, 22.572], [4.877, 7.897, 24.15], [5.198, 6.392, 20.389], [-0.365, 4.397, 24.153], [8.265, 5.15, 18.272], [-0.368, 7.895, 24.156], [7.712, 9.783, 20.866], [0.781, 6.143, 24.576], [3.481, 4.725, 18.901], [0.782, 2.65, 24.569], [4.948, 9.396, 15.759], [4.932, 2.116, 20.076], [6.893, 9.299, 16.877], [2.218, 6.148, 23.044], [7.467, 9.648, 23.054], [3.584, 2.649, 24.514], [8.297, 4.115, 20.193], [6.026, 2.648, 24.573], [7.412, 7.469, 16.081], [-0.264, 3.605, 20.05], [7.469, 2.648, 23.052], [8.59, 8.072, 20.408], [2.216, 2.649, 23.039], [7.366, 8.018, 18.712], [7.294, 2.627, 21.069], [8.88, 7.895, 22.571], [1.045, 0.612, 20.052], [-0.044, 1.767, 18.909], [4.305, 8.207, 20.687], [3.626, 7.896, 22.562], [5.18, 9.121, 12.978], [7.638, 3.028, 17.018], [4.275, 7.147, 14.39], [9.694, 1.772, 16.736], [2.68, 0.048, 16.312], [2.916, 8.629, 11.659], [5.245, 2.616, 15.872], [3.146, 0.034, 18.57], [8.39, 2.065, 19.059], [0.629, 10.518, 17.691], [9.735, 7.094, 17.223], [6.828, 6.78, 13.576], [8.981, 0.425, 13.464], [7.983, 7.797, 14.263], [0.907, 3.842, 16.185], [6.516, 0.394, 18.029], [3.753, 3.265, 11.607], [5.634, 2.82, 14.222], [1.873, 8.179, 17.125], [2.605, 2.911, 20.801], [9.451, 6.976, 14.666]]}, "run_times": ["melt and quench of 2 cells with the learned potential PET-MAD, 64 runs (165 atoms): 2,570 to 5,866 s each on 4 vCPUs (AMD EPYC, Intel Xeon).", "r²SCAN relaxation, 127 runs (165 atoms): 171 to 1,228 s each on 16 vCPUs (AMD EPYC, Intel Xeon).", "HSE06 single point, 4 runs (165 atoms): 699 to 2,235 s each on 16 vCPUs (AMD EPYC, Intel Xeon)."]}